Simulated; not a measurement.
{"formula": "BaPdPtSb2", "space_group": "I4/mmm", "property": "orbital make-up of the electronic states", "method": {"name": "r²SCAN+rVV10, with Löwdin's projections of the states", "program": "our DFT code", "known_error": "In our tests on 61 crystals, our DFT code and VASP agreed within 0.05 eV on a centre and 1 point on a share nine times in ten, but another choice of orbitals often changes a share by 10 to 60% of itself, and typically moves a centre by 0.1 eV, or by 0.3 for an early metal's d and 0.7 for a metal's p."}, "notes": ["Our DFT code projects the states on free atoms' orbitals, made orthogonal by Löwdin's method, and our own script averages over energy, so counts and shares are approximate.", "A shell's centre is the mean energy of the middle 80% of its filled states, over all its element's atoms, and its marks are the means around their 10% and 90% points. Its count includes its share of the bonds, so a formally empty shell has one too.", "Energies are from the Fermi level, and states are counted down to −12 eV, or −17 for Ba 5p, Sb 5s and Sb 5p. A shell may have gaps between its marks, so its centre is a mean and needn't be a level. Weight in a distant band can pull a mark far out, and the centre too.", "Densities of states are of both spins, and are converged to about 5%, except beside narrow peaks and in dips. Those at the Fermi level are averaged over about 0.1 eV, so beside a steep edge they take in its tail.", "The rest of the states lies in shells that aren't named, such as most elements' outer s, or in no orbital, as between the atoms. Most metals' empty p shells aren't projected on, so their neighbours' counts and shares take in part of that weight.", "The empty d shell of Ba is projected on for the shares, and not for the counts.", "The d shell of Ba is wide enough to take in part of the neighbours' states, so its weight at the Fermi level can be too high.", "These states are calculated without spin–orbit coupling, which would split Ba 5p, Pt 5d and Sb 5p."], "values": {"filled_shells": {"Ba 5p": {"electrons_per_atom": 6.0, "centre_eV": -13.48, "lower_mark_eV": -13.7, "upper_mark_eV": -12.5}, "Pd 4d": {"electrons_per_atom": 9.5, "centre_eV": -2.6, "lower_mark_eV": -4.0, "upper_mark_eV": -1.4}, "Pt 5d": {"electrons_per_atom": 9.1, "centre_eV": -3.77, "lower_mark_eV": -5.5, "upper_mark_eV": -1.9}, "Sb 5s": {"electrons_per_atom": 1.7, "centre_eV": -9.67, "lower_mark_eV": -11.7, "upper_mark_eV": -3.5}, "Sb 5p": {"electrons_per_atom": 3.7, "centre_eV": -3.45, "lower_mark_eV": -6.9, "upper_mark_eV": -0.7}}, "states_at_the_fermi_level_per_eV_per_atom": 0.36, "mean_states_per_eV_per_atom_in_ranges_from_the_fermi_level": {"−1.5 to 0 eV": 0.56, "−0.3 to 0 eV": 0.37, "0 to 0.3 eV": 0.35, "0 to 1.5 eV": 0.29}, "shares_at_the_fermi_level_percent": {"Sb 5p": 45, "Ba 5d": 16, "Pt 5d": 15, "Pd 4d": 11, "Sb 5s": 6, "the rest": 8}, "states_at_the_fermi_level_per_eV_per_atom_of_its_element": {"Ba 5d": 0.29, "Pd 4d": 0.19, "Pt 5d": 0.27, "Sb 5s": 0.052, "Sb 5p": 0.4}}, "structure": {"cell": {"a": 4.718, "c": 21.84}, "sites": [["Ba", "4e", 0, 0, 0.1216], ["Pd", "4c", 0, 0.5, 0], ["Pt", "4e", 0, 0, 0.3081], ["Sb", "4d", 0, 0.5, 0.25], ["Sb", "4e", 0, 0, 0.4314]], "relaxed_in": "r²SCAN+rVV10", "starting_structure": "a calculated one, made by putting other elements into a structure from the Materials Project or the Crystallography Open Database and relaxing it with the learned potential PET-OMat"}, "ground_state": {"method": "r²SCAN+rVV10", "program": "our DFT code", "energy_above_hull_meV_per_atom": 11, "magnetic_order": "none"}, "notes_on_the_results": {"notes": ["Within 1.5 eV of the Fermi level the density of states, per eV and atom and averaged over about 0.1 eV, is highest (0.74) at −1.40 eV. Within 1.5 eV of the Fermi level it is lowest (0.16) at +0.50 eV."]}, "run_times": {"this_property": ["Our DFT code, r²SCAN+rVV10 single point with density of states, 2 runs (10 atoms, 8×8×8 k-mesh, 14×14×14 k-mesh for the density of states): 37 to 42 s each on 16 vCPUs (AMD EPYC).", "Of these, the runs added for the analysis of the shells (methods run: r²SCAN+rVV10) used 11 vCPU-minutes.", "Of these, the runs added for the analysis of the Fermi level (methods run: r²SCAN+rVV10) used 9.9 vCPU-minutes.", "A calculation may also rest on runs that weren't added for it."]}}